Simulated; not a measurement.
{"formula": "C14H38N4NiO10", "space_group": "P-1", "property": "relaxed structure and formation energy", "method": {"name": "r²SCAN+rVV10", "program": "dft", "known_error": "On molecular and organic crystals with hydrogen in our tests, none with a Hubbard U, it put 14 formation energies 0.1 eV per atom below their measured enthalpies, and made volumes 5% too small, on average. Its competing phases and elements may have used any of our builds. Put on one zero, their energies agreed within 0.13 meV per atom in nine of ten, but about one magnetic run in fifty ended in another state."}, "notes": ["The hull is built from a list of measured and predicted phases of these elements, in the same method. Most of those were relaxed by a learned potential and then loosely by DFT, which in a few left the potential's cell as it was.", "In our tests the cohesive energies of 22 transition metals missed by 0.4 eV per atom on average, and a compound carries its elements' errors in proportion.", "The formation energy leaves out zero-point energy, which matters with so much hydrogen, and in our tests those of compounds rich in N–H bonds lay 0.06 to 0.19 eV per atom below their measured enthalpies.", "The cohesive energy is relative to free atoms, and not to free molecules.", "An organic compound can lie far above the hull and still keep, since its bonds change only over high barriers.", "The groups are judged by their atoms' distances, and leave out bonds to metals.", "A label such as N1 counts that element's sites, in the structure's order.", "The formation energy is relative to N₂ molecules, H₂ molecules, ferromagnetic fcc Ni, graphite and O₂ molecules.", "Our list of phases has no other structure of this formula, so none was compared.", "Without a U, the gap in r²SCAN+rVV10 of a compound with moments on an open d shell can be several times too narrow.", "r²SCAN+rVV10 can choose the wrong magnetic order, or give one to a crystal that really has none."], "caution": "Some of these results are doubtful; see the notes after them.", "structure": {"cell": {"a": 6.904, "b": 8.768, "c": 9.155, "alpha": 73.03, "beta": 79.16, "gamma": 83.8}, "sites": [["N", "2i", 0.0163, 0.0218, 0.2163], ["N", "2i", 0.0965, 0.7625, 0.0512], ["H", "2i", 0.0399, 0.0948, 0.544], ["H", "2i", 0.0665, 0.7866, 0.6792], ["H", "2i", 0.0317, 0.6395, 0.4442], ["H", "2i", 0.1011, 0.3239, 0.048], ["H", "2i", 0.0927, 0.5403, 0.2228], ["H", "2i", 0.1356, 0.3458, 0.7835], ["H", "2i", 0.1436, 0.5917, 0.9212], ["H", "2i", 0.161, 0.0332, 0.2209], ["H", "2i", 0.2076, 0.1272, 0.6529], ["H", "2i", 0.224, 0.7467, 0.3162], ["H", "2i", 0.2469, 0.7642, 0.0406], ["H", "2i", 0.2545, 0.8532, 0.7474], ["H", "2i", 0.3608, 0.1427, 0.9522], ["H", "2i", 0.4409, 0.9129, 0.3928], ["H", "2i", 0.4294, 0.0974, 0.3531], ["H", "2i", 0.4561, 0.3192, 0.0807], ["H", "2i", 0.4003, 0.0217, 0.851], ["H", "2i", 0.4591, 0.3763, 0.6577], ["H", "2i", 0.4848, 0.4001, 0.9028], ["Ni", "1a", 0, 0, 0], ["C", "2i", 0.0236, 0.6618, 0.2071], ["C", "2i", 0.0515, 0.1161, 0.6544], ["C", "2i", 0.0551, 0.7021, 0.9269], ["C", "2i", 0.0656, 0.7296, 0.3328], ["C", "2i", 0.0981, 0.8289, 0.7736], ["C", "2i", 0.4814, 0.376, 0.3596], ["C", "2i", 0.4907, 0.4918, 0.5756], ["O", "2i", 0.3013, 0.0581, 0.9274], ["O", "2i", 0.4165, 0.0087, 0.3098], ["O", "2i", 0.467, 0.2953, 0.9809], ["O", "2i", 0.4704, 0.2355, 0.4462], ["O", "2i", 0.4674, 0.4163, 0.2172]], "relaxed_in": "r²SCAN+rVV10", "before_relaxation": {"source": "a measured one from the Crystallography Open Database", "space_group": "P-1", "cell": {"a": 6.991, "b": 8.831, "c": 9.315, "alpha": 73.17, "beta": 79.21, "gamma": 85.23}, "sites": [["N", "2i", 0.0257, 0.0181, 0.2122], ["N", "2i", 0.0951, 0.7671, 0.0433], ["H", "2i", 0.0178, 0.1032, 0.5656], ["H", "2i", 0.0424, 0.8011, 0.693], ["H", "2i", 0.0539, 0.6472, 0.4173], ["H", "2i", 0.0873, 0.3217, 0.0545], ["H", "2i", 0.0892, 0.5589, 0.2068], ["H", "2i", 0.1117, 0.3476, 0.7875], ["H", "2i", 0.1287, 0.6145, 0.9145], ["H", "2i", 0.151, 0.037, 0.21], ["H", "2i", 0.1746, 0.1357, 0.6526], ["H", "2i", 0.2147, 0.7503, 0.298], ["H", "2i", 0.221, 0.781, 0.034], ["H", "2i", 0.222, 0.8563, 0.7422], ["H", "2i", 0.2369, 0.1422, 0.8687], ["H", "2i", 0.3993, 0.9291, 0.3948], ["H", "2i", 0.417, 0.0898, 0.3362], ["H", "2i", 0.4169, 0.3311, 0.0597], ["H", "2i", 0.4181, 0.0716, 0.8801], ["H", "2i", 0.4574, 0.392, 0.6408], ["H", "2i", 0.4749, 0.3703, 0.9046], ["Ni", "1a", 0, 0, 0], ["C", "2i", 0.0281, 0.6633, 0.1976], ["C", "2i", 0.0368, 0.1213, 0.6598], ["C", "2i", 0.0481, 0.7077, 0.9218], ["C", "2i", 0.0769, 0.7287, 0.3209], ["C", "2i", 0.0839, 0.8358, 0.7717], ["C", "2i", 0.4855, 0.3774, 0.3592], ["C", "2i", 0.4894, 0.4911, 0.5744], ["O", "2i", 0.2986, 0.0654, 0.9212], ["O", "2i", 0.4235, 0.0036, 0.3124], ["O", "2i", 0.4706, 0.295, 0.9861], ["O", "2i", 0.4731, 0.2384, 0.4429], ["O", "2i", 0.4769, 0.4182, 0.219]]}}, "values": {"formation_energy_eV_per_atom": -0.513, "energy_above_hull_meV_per_atom": 85, "cohesive_energy_eV_per_atom": 4.23, "band_gap_eV": 1.25, "gap_is_direct": false, "least_direct_gap_eV": 1.27, "density_g_per_cm3": 1.54, "volume_Å3_per_atom": 7.76, "magnetic_order": "ferromagnetic", "kind_of_order_is_decided_in_this_method": false, "net_moment_μB_per_formula_unit": 2.0, "covalent_groups_of_non_metals_per_formula_unit": {"C10H24N4": 1, "H2O": 6, "C4H2O4": 1}, "dimensions_of_bonding": 0, "is_polar": false, "nearest_neighbours_Å": {"H–O": 0.98, "N–H": 1.02, "H–C": 1.09, "C–O": 1.26, "N–Ni": 2.06}, "neighbours": {"N1 and N2": "1 H at 1.02 to 1.03 Å, 2 C at 1.47 Å (C–N–C 113°) and 1 Ni at 2.06 to 2.07 Å", "H1, H2, H3, H4, H5, H6, H7, H9, H10, H12 and H18": "1 C at 1.09 to 1.10 Å", "H8": "1 N at 1.02 Å, facing 1 O at 2.04 Å (N–H···O 159°)", "H11": "1 N at 1.03 Å, facing 1 O at 1.98 Å (N–H···O 164°)", "H13, H15, H16 and H19": "1 O at 0.98 to 0.99 Å, facing 1 O at 1.69 to 1.74 Å (O–H···O 162 to 176°)", "H14 and H17": "1 O at 0.98 Å, facing 1 O at 1.81 to 1.82 Å (O–H···O 166 to 170°)", "Ni": "4 N (2 at 2.06 and 2 at 2.07 Å) and 2 O at 2.13 Å [NiN₄O₂ octahedron, angles 86 to 94°]", "C1, C2, C3 and C5": "2 H at 1.09 to 1.10 Å (107 to 108° apart), 1 N at 1.47 Å and 1 C at 1.52 Å (N–C–C 109 to 112°)", "C4": "2 H at 1.10 Å (106° apart) and 2 C at 1.52 Å (C–C–C 116°)", "C6": "2 O at 1.26 and 1.27 Å (124° apart) and 1 C at 1.49 Å", "C7": "1 H at 1.09 Å and 2 C at 1.33 and 1.49 Å (C–C–C 123°)", "O1": "2 H at 0.98 Å (106° apart) and 1 Ni at 2.13 Å", "O2 and O3": "2 H at 0.98 to 0.99 Å (104° apart)", "O4 and O5": "1 C at 1.26 to 1.27 Å"}, "lowest_mixture_of_other_formulas": [{"formula": "NH3·H2O", "space_group": "Pbca", "share_of_atoms": 0.418, "formation_energy_eV_per_atom": -0.675}, {"formula": "H2O", "space_group": "R-3", "share_of_atoms": 0.269, "formation_energy_eV_per_atom": -1.067, "structure_is_from": "the Materials Project"}, {"formula": "C", "share_of_atoms": 0.187}, {"formula": "CH4", "space_group": "I-43m", "share_of_atoms": 0.112, "formation_energy_eV_per_atom": -0.258, "structure_is_from": "the Materials Project"}, {"formula": "Ni", "share_of_atoms": 0.015}], "energy_above_that_mixture_meV_per_atom": 85}, "measured": ["The calculation began from the structure of COD 2226698 (Lim et al., Acta Crystallographica E, 2010, doi:10.1107/S1600536810020064)."], "notes_on_the_results": {"notes": ["DFT reaches this structure both by itself and after a learned potential has taken the relaxation's first steps. No distortion of lower symmetry was looked for, except any that an order of spins or orbitals brings, so the crystal may be unstable against one.", "The lowest orders that were compared lie within 1 meV per magnetic atom of each other, so in this method the crystal would order only below about 10 K, if at all, unless other pairs of spins couple more strongly.", "The strongest bonds, judged by their lengths, form separate NiC₁₀O₂N₄H₂₈, C₄H₂O₄ and H₂O groups, and the shortest contact between those is H–O at 1.69 Å. Between atoms other than H it is O–O at 2.67 Å.", "The magnetic order is undecided, since the lowest states are too close to rank with confidence.", "The band gap runs from the top of the valence bands at the zone-boundary point k = (0.5, 0, 0.5) in the majority spin to the bottom of the conduction bands at the zone-boundary point k = (0, 0.5, 0.5) in the other. The least direct gap within one spin lies at the zone-boundary point k = (0, 0, 0.5). Here k is in the reciprocal axes of the conventional cell."]}, "run_times": {"relaxation_and_ground_state": ["The learned potential PET-OMat, first guess at the structure, which DFT may not use (67 atoms): 50 s on 4 vCPUs (AMD EPYC).", "r²SCAN+rVV10 single point, 19 runs: from 8 s (67 atoms, 12 k-points, light settings) to 46 s (67 atoms, 96 k-points, spin-polarised) on 16 vCPUs, summing to 5.2 min.", "r²SCAN+rVV10 relaxation, 8 runs: from 15 s (67 atoms, 24 k-points, 2 steps) to 85 s (67 atoms, 96 k-points, spin-polarised, 2 steps) on 16 vCPUs, summing to 5.9 min.", "r²SCAN+rVV10 single point with band energies, 2 runs (67 atoms, 96 k-points, spin-polarised): 47 s (bands at 47 k-points) and 2.4 min (bands at 86 k-points) on 16 vCPUs.", "Together these used 3.9 vCPU-hours."]}}